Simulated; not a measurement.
{"material": "amorphous SiO₂/largely crystalline HfO₂ with an oxide layer of 75% Mo and 25% Ge", "family": "dipole layers between amorphous silica and largely crystalline hafnia", "design": {"dopant": "Ge", "codopant": "Mo", "share": 75}, "added_cations_1e14_per_cm2": {"Ge": 1.81, "Mo": 5.44}, "method": "Learned potentials made this structure. NEP89 quenched the two films, and PET-MAD relaxed them, and then, with every mass set to 25 u, melted the middle of the stack at 5000 K, held it at 3200 K for 4.5 ps, cooled it to 1400 K in 9 ps and then to 100 K, and relaxed it. r²SCAN at 500 eV (PAW, Γ point, dipole correction) then relaxed it for up to 12 steps, towards 0.12 eV/Å. Atoms tagged 0 stayed where the potentials put them, and those tagged 2 moved as one body. The undoped stacks' and crystalline oxides' values were calculated beforehand in the DFT code, with the same PAW files. A threshold shift is the vacuum step of a blank, which is the same stack with a layer of HfO₂, less this stack's.", "check_against_measurements": "This method missed its check: for six elements, differences between mean shifts were 0.32 V off, where 0.25 was allowed and predicting no change gives 0.44. That supports a large change's direction, and not its size. The other quantities are unchecked. No measured shift was compared for Ge. No measured shift was compared for Mo.", "limits": "There is no silicon channel, gate metal or fixed charge, and the layer was put at the interface by hand. The potentials have no explicit long-range electrostatics. PET-MAD's energies favour large dipoles more than r²SCAN's do, so it probably exaggerates differences between layers. The slab's free faces can set its gap. The melt's height is fixed by an assumed volume for each oxide, which the added thickness mostly repeats.", "note": "This is one small glass. Its step scatters from glass to glass by 0.6 to 1.2 V, depending on the layer, so only the mean of many is a prediction. A state's shares are as the DFT code divides it among the atoms, and another division would give other shares.", "zero_of_the_shifts": "The blank only adds HfO₂ to HfO₂, which should shift nothing, yet its vacuum step lies 0.26 ± 0.05 V from that of the stack with no layer, for an unknown cause. So the zero of these shifts is unsure by about that much, and those from the blank were mostly more negative than the measured ones. This layer's mean shift is negative from the blank and positive from the stack with no layer, so the calculation doesn't show which way it moves a threshold.", "threshold_shift_of_all_cells_V": {"mean": -0.179, "standard_error": 0.084, "cells": 123, "mean_from_the_stack_with_no_layer": 0.086}, "r2SCAN": {"vacuum_step_hafnia_less_silica_eV": -2.023, "slab_gap_eV": 2.615, "highest_filled_state_shares": {"O": 0.97, "Si": 0.0, "Hf": 0.01, "Ge": 0.0, "Mo": 0.02}, "lowest_empty_state_shares": {"O": 0.36, "Si": 0.0, "Hf": 0.01, "Ge": 0.01, "Mo": 0.62}, "threshold_shift_V": 0.096, "largest_force_left_eV_per_angstrom": 0.531, "dopants": {"Ge": {"effective_coordination_number": 3.94, "oxygen_bond_angstrom": 1.75, "share_of_its_oxygens_on_Si": 0.0, "share_of_its_oxygens_on_Hf": 0.57}, "Mo": {"effective_coordination_number": 3.78, "oxygen_bond_angstrom": 1.78, "share_of_its_oxygens_on_Si": 0.09, "share_of_its_oxygens_on_Hf": 0.27}}, "Si_O_Si_bridges": 47, "oxygens_on_one_Si": 2, "O_O_bonds": 0}, "structure_from_the_learned_potentials": {"cell_angstrom": [10.5, 10.5, 30.0], "elements": "O O O O Si O O Si Si Si O O Si O O O O Si Si O O O O O Si Si O Si O O O O O Si Si Si O Si Si Si Si O O O O O O Si O O O O O O O O O O Si Si Si O O Si O O Si O O O Si O O O O O Hf O O Hf O O O O Hf O O O O O O O Hf O Hf O Hf O O Hf O O Hf Hf Hf Hf O Hf Hf O O Hf O O Hf O O O O O O Hf Hf O Hf O O O O O Hf Hf Hf O O Hf O Hf O O Hf O O O Ge O Mo O O O Mo O O Mo O Mo O Mo O O O O O O O O O Ge O O O Mo O O", "tags": "101101000001100010010001011001010111111110001101100101011110111010010001211112222122122111112211122211121112211212122121211121121212222212211222111111111111111111111111111111", "positions_angstrom": [[2.507, 6.83, 9.878], [8.428, 9.501, 7.194], [1.203, 2.405, 9.43], [0.934, 6.181, 12.44], [6.46, 1.243, 5.717], [7.184, 6.515, 11.356], [7.334, 5.438, 5.434], [0.918, 10.482, 6.232], [5.293, 10.36, 7.962], [8.407, 6.592, 5.893], [3.147, 2.494, 5.8], [9.149, 4.892, 12.152], [6.566, 7.884, 10.719], [2.041, 4.934, 5.771], [6.105, 4.55, 7.684], [6.341, 0.931, 7.31], [5.187, 10.385, 9.554], [0.314, 2.493, 8.044], [7.405, 8.448, 7.889], [1.896, 9.831, 9.843], [0.814, 1.424, 6.954], [8.409, 8.034, 5.062], [5.873, 8.886, 7.501], [4.524, 5.091, 9.999], [0.693, 5.272, 6.638], [5.292, 10.377, 11.183], [5.654, 1.401, 11.656], [3.574, 0.929, 5.846], [9.287, 2.164, 8.437], [5.331, 2.739, 9.407], [3.861, 0.274, 7.321], [3.831, 10.026, 11.738], [2.281, 0.068, 5.334], [0.564, 9.407, 9.023], [2.118, 7.228, 12.782], [0.184, 4.987, 11.682], [2.172, 0.865, 17.298], [0.995, 6.574, 9.384], [9.052, 1.231, 9.736], [7.563, 5.032, 11.934], [2.262, 10.023, 11.417], [7.872, 6.982, 7.385], [10.147, 10.115, 5.283], [5.003, 0.852, 5.048], [6.357, 9.218, 11.644], [0.138, 7.928, 9.504], [0.218, 3.897, 7.303], [6.397, 2.35, 10.568], [1.659, 1.003, 11.76], [9.927, 5.966, 5.867], [1.153, 6.205, 7.866], [5.063, 7.55, 10.196], [7.592, 0.254, 5.057], [1.721, 8.72, 12.241], [3.555, 4.084, 7.811], [7.482, 1.286, 9.988], [3.531, 6.639, 12.164], [7.049, 3.745, 11.08], [0.837, 2.2, 11.036], [6.264, 4.364, 6.052], [3.914, 6.487, 10.569], [9.797, 10.328, 9.44], [0.209, 5.371, 10.107], [4.898, 4.13, 8.725], [9.752, 1.849, 11.062], [6.743, 2.852, 5.603], [3.355, 4.049, 6.186], [1.002, 3.592, 11.847], [0.94, 9.397, 7.436], [4.732, 4.597, 5.497], [8.635, 9.6, 5.585], [7.505, 8.37, 9.496], [4.475, 9.552, 23.137], [7.992, 9.76, 19.166], [0.068, 9.577, 19.377], [5.75, 4.349, 21.023], [9.563, 4.236, 19.554], [7.244, 0.806, 24.897], [1.946, 9.55, 22.931], [0.704, 2.552, 24.519], [7.244, 7.808, 24.908], [5.77, 0.815, 21.14], [7.244, 4.301, 24.903], [4.801, 4.306, 24.945], [4.324, 0.78, 19.637], [4.8, 7.8, 24.948], [4.48, 2.554, 23.132], [8.317, 7.809, 21.154], [8.331, 4.387, 21.243], [0.533, 4.293, 21.062], [6.378, 7.96, 17.614], [5.388, 2.525, 19.325], [5.949, 2.553, 24.526], [9.722, 9.552, 23.14], [4.206, 4.263, 19.543], [3.065, 0.84, 21.261], [6.836, 2.552, 20.834], [4.802, 0.805, 24.948], [7.195, 6.061, 22.948], [5.948, 9.552, 24.529], [0.095, 6.044, 19.328], [3.076, 7.905, 21.254], [9.547, 0.868, 19.602], [0.699, 6.053, 24.522], [1.623, 2.547, 20.827], [1.588, 9.577, 20.837], [0.517, 0.834, 21.102], [3.361, 7.803, 23.417], [5.944, 6.054, 24.529], [3.024, 6.056, 19.455], [4.07, 2.199, 15.806], [8.608, 7.804, 23.43], [8.172, 2.555, 19.377], [7.194, 9.554, 22.944], [6.867, 6.006, 20.898], [4.478, 6.055, 23.129], [10.056, 4.306, 24.95], [0.203, 2.566, 19.311], [1.997, 7.806, 24.895], [8.304, 0.74, 21.267], [9.724, 6.056, 23.136], [1.6, 6.047, 20.838], [6.826, 9.538, 20.872], [3.06, 4.192, 21.25], [3.364, 4.304, 23.414], [1.448, 3.293, 16.234], [6.804, 2.439, 16.452], [1.951, 2.555, 22.931], [5.763, 7.67, 20.962], [1.997, 4.3, 24.888], [4.174, 7.842, 19.51], [3.366, 0.803, 23.414], [8.612, 4.305, 23.429], [10.057, 0.804, 24.948], [9.727, 2.556, 23.136], [0.702, 9.55, 24.521], [0.56, 7.8, 21.055], [8.614, 0.804, 23.426], [1.997, 0.801, 24.885], [9.056, 8.028, 17.503], [9.609, 7.792, 19.529], [1.948, 6.059, 22.935], [10.055, 7.801, 24.952], [7.199, 2.559, 22.942], [6.809, 6.296, 17.853], [3.715, 4.162, 17.552], [0.618, 7.35, 15.594], [2.078, 7.261, 14.409], [6.818, 4.895, 13.375], [5.351, 9.55, 19.497], [5.95, 5.798, 14.749], [3.681, 8.123, 17.475], [6.853, 5.406, 16.385], [2.776, 9.596, 16.923], [5.947, 7.456, 14.465], [5.642, 1.023, 16.049], [2.861, 9.627, 19.273], [2.792, 2.69, 17.023], [3.276, 9.772, 15.33], [0.588, 5.931, 16.495], [9.383, 1.079, 17.449], [9.251, 2.551, 15.06], [9.222, 4.021, 17.439], [5.598, 0.56, 14.449], [5.496, 5.928, 18.998], [9.68, 7.478, 14.706], [7.15, 10.329, 16.414], [7.708, 9.129, 17.495], [4.627, 0.294, 17.427], [2.876, 2.5, 19.173], [1.087, 8.835, 16.681], [8.698, 2.521, 16.644], [8.034, 5.998, 19.117], [4.353, 5.287, 14.857]]}, "structure_after_r2SCAN": {"cell_angstrom": [10.5, 10.5, 30.0], "elements": "O O O O Si O O Si Si Si O O Si O O O O Si Si O O O O O Si Si O Si O O O O O Si Si Si O Si Si Si Si O O O O O O Si O O O O O O O O O O Si Si Si O O Si O O Si O O O Si O O O O O Hf O O Hf O O O O Hf O O O O O O O Hf O Hf O Hf O O Hf O O Hf Hf Hf Hf O Hf Hf O O Hf O O Hf O O O O O O Hf Hf O Hf O O O O O Hf Hf Hf O O Hf O Hf O O Hf O O O Ge O Mo O O O Mo O O Mo O Mo O Mo O O O O O O O O O Ge O O O Mo O O", "tags": "101101000001100010010001011001010111111110001101100101011110111010010001211112222122122111112211122211121112211212122121211121121212222212211222111111111111111111111111111111", "positions_angstrom": [[2.573, 6.921, 9.814], [8.428, 9.501, 7.194], [1.204, 2.43, 9.432], [1.009, 6.183, 12.595], [6.46, 1.243, 5.717], [7.211, 6.529, 11.402], [7.334, 5.438, 5.434], [0.918, 10.482, 6.232], [5.293, 10.36, 7.962], [8.407, 6.592, 5.893], [3.147, 2.494, 5.8], [9.216, 4.932, 12.152], [6.606, 7.892, 10.726], [2.041, 4.934, 5.771], [6.105, 4.55, 7.684], [6.341, 0.931, 7.31], [5.208, 10.402, 9.555], [0.314, 2.493, 8.044], [7.405, 8.448, 7.889], [1.915, 9.875, 9.813], [0.814, 1.424, 6.954], [8.409, 8.034, 5.062], [5.873, 8.886, 7.501], [4.52, 5.104, 9.985], [0.693, 5.272, 6.638], [5.311, 10.386, 11.18], [5.668, 1.404, 11.678], [3.574, 0.929, 5.846], [9.287, 2.164, 8.437], [5.347, 2.76, 9.441], [3.861, 0.274, 7.321], [3.845, 10.031, 11.722], [2.281, 0.068, 5.334], [0.571, 9.428, 9.022], [2.191, 7.284, 12.794], [0.274, 5.028, 11.747], [3.363, 0.734, 17.385], [1.054, 6.617, 9.376], [9.064, 1.248, 9.75], [7.622, 5.054, 11.974], [2.276, 10.042, 11.387], [7.872, 6.982, 7.385], [10.147, 10.115, 5.283], [5.003, 0.852, 5.048], [6.373, 9.225, 11.646], [0.164, 7.947, 9.507], [0.218, 3.897, 7.303], [6.413, 2.375, 10.604], [1.678, 1.018, 11.752], [9.927, 5.966, 5.867], [1.153, 6.205, 7.866], [5.122, 7.553, 10.169], [7.592, 0.254, 5.057], [1.72, 8.727, 12.179], [3.555, 4.084, 7.811], [7.499, 1.316, 10.021], [3.563, 6.668, 12.124], [7.06, 3.768, 11.147], [0.857, 2.226, 11.042], [6.264, 4.364, 6.052], [3.948, 6.52, 10.534], [9.806, 10.343, 9.453], [0.342, 5.431, 10.185], [4.898, 4.13, 8.725], [9.772, 1.876, 11.068], [6.743, 2.852, 5.603], [3.355, 4.049, 6.186], [1.045, 3.603, 11.878], [0.94, 9.397, 7.436], [4.732, 4.597, 5.497], [8.635, 9.6, 5.585], [7.537, 8.374, 9.496], [5.512, 9.437, 23.288], [9.108, 9.557, 19.313], [1.17, 9.483, 19.555], [6.811, 4.248, 21.155], [10.625, 4.127, 19.689], [8.281, 0.691, 25.048], [2.983, 9.435, 23.082], [1.741, 2.438, 24.67], [8.281, 7.693, 25.059], [6.827, 0.685, 21.273], [8.28, 4.186, 25.054], [5.838, 4.191, 25.096], [5.402, 0.643, 19.764], [5.837, 7.685, 25.099], [5.516, 2.44, 23.283], [9.377, 7.675, 21.304], [9.386, 4.304, 21.378], [1.583, 4.182, 21.206], [7.599, 7.839, 17.667], [6.462, 2.401, 19.479], [6.986, 2.438, 24.676], [10.759, 9.437, 23.291], [5.276, 4.152, 19.698], [4.133, 0.718, 21.398], [7.885, 2.435, 20.982], [5.839, 0.69, 25.099], [8.232, 5.946, 23.098], [6.984, 9.437, 24.68], [1.158, 5.941, 19.462], [4.114, 7.796, 21.414], [10.628, 0.762, 19.774], [1.736, 5.938, 24.672], [2.692, 2.44, 20.972], [2.667, 9.477, 20.99], [1.581, 0.737, 21.274], [4.398, 7.688, 23.567], [6.98, 5.939, 24.68], [4.085, 5.938, 19.622], [5.222, 2.109, 15.921], [9.645, 7.689, 23.581], [9.245, 2.429, 19.558], [8.23, 9.439, 23.094], [7.939, 5.905, 21.027], [5.515, 5.94, 23.28], [11.093, 4.192, 25.101], [1.279, 2.457, 19.466], [3.034, 7.691, 25.046], [9.353, 0.6, 21.416], [10.761, 5.941, 23.286], [2.646, 5.93, 20.986], [7.896, 9.413, 21.016], [4.112, 4.071, 21.401], [4.401, 4.189, 23.564], [2.575, 3.205, 16.419], [7.935, 2.347, 16.503], [2.988, 2.44, 23.082], [6.817, 7.56, 21.152], [3.034, 4.185, 25.039], [5.242, 7.723, 19.687], [4.403, 0.688, 23.565], [9.649, 4.19, 23.579], [11.094, 0.689, 25.099], [10.763, 2.442, 23.287], [1.739, 9.435, 24.672], [1.608, 7.69, 21.207], [9.651, 0.689, 23.576], [3.034, 0.686, 25.036], [10.315, 8.045, 17.603], [10.696, 7.703, 19.7], [2.985, 5.944, 23.086], [11.092, 7.686, 25.103], [8.236, 2.444, 23.093], [7.818, 6.151, 17.947], [4.847, 4.026, 17.711], [1.063, 7.526, 15.788], [2.344, 7.488, 14.395], [6.976, 4.914, 13.469], [6.449, 9.414, 19.624], [6.462, 5.841, 14.993], [4.852, 7.972, 17.65], [7.555, 5.28, 16.493], [3.898, 9.394, 17.041], [6.616, 7.493, 14.741], [6.751, 0.913, 16.149], [3.948, 9.504, 19.419], [3.918, 2.554, 17.161], [4.363, 9.5, 15.439], [0.887, 5.9, 16.213], [10.492, 0.934, 17.646], [10.484, 2.354, 15.243], [10.282, 3.851, 17.592], [6.689, 0.362, 14.582], [6.556, 5.871, 19.172], [10.146, 8.032, 14.988], [8.314, 10.274, 16.561], [8.872, 9.042, 17.589], [5.776, 0.155, 17.524], [3.953, 2.378, 19.309], [2.246, 8.642, 16.912], [9.808, 2.346, 16.776], [9.087, 5.89, 19.187], [4.832, 5.539, 15.261]]}, "run_times": ["melt and quench of 2 cells with the learned potential PET-MAD, 64 runs (174 atoms): 3,781 to 7,024 s each on 4 vCPUs (AMD EPYC, Intel Xeon).", "r²SCAN relaxation, 128 runs (174 atoms): 132 to 1,080 s each on 16 vCPUs (AMD EPYC, Intel Xeon).", "HSE06 single point, 3 runs (174 atoms): 662 to 1,084 s each on 16 vCPUs (AMD EPYC, Intel Xeon)."]}